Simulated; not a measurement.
{"formula": "C6H12CuN4OS2", "space_group": "Cc", "property": "magnetic ground state among collinear orders", "method": {"name": "r²SCAN+rVV10", "program": "dft", "known_error": "On insulators without a U in our tests, it told rightly whether a magnet has a net moment or is an antiferromagnet in 124 of 135, missed measured ordered moments by 0.4 μB on average, and gave an order to 9 of 22 that really have none. Its competing phases and elements may have used any of our builds. Put on one zero, their energies agreed within 0.13 meV per atom in nine of ten, but about one magnetic run in fifty ended in another state."}, "notes": ["The moments are spins alone, and a site's is that within a sphere whose radius is about 0.4 of its atom's shortest bond.", "A label such as N1 counts that element's sites, in the structure's order.", "r²SCAN binds monovalent Cu in oxides too weakly against divalent Cu and the metal, by about 0.1 eV for each Cu atom in our test against measurement. So it makes Cu₂O unstable against CuO and Cu, though the real one is stable.", "This is the lowest state found from ten collinear starts.", "Without a U, the gap in r²SCAN+rVV10 of a compound with moments on an open d shell can be several times too narrow."], "caution": "Some of these results are doubtful; see the notes after them.", "structure": {"cell": {"a": 7.201, "b": 14.312, "c": 10.845, "beta": 95.77}, "sites": [["Cu", "4a", -0.0054, 0.1564, -0.0015], ["C", "4a", 0.0531, 0.2199, 0.2728], ["C", "4a", 0.0697, 0.0162, 0.8168], ["C", "4a", 0.0658, 0.2771, 0.799], ["C", "4a", 0.093, 0.1801, 0.7479], ["C", "4a", 0.2168, 0.4871, 0.5853], ["C", "4a", 0.2532, 0.0072, 0.8968], ["O", "4a", 0.2256, 0.041, 0.0172], ["N", "4a", 0.03, 0.199, 0.1677], ["N", "4a", 0.1144, 0.2713, 0.9345], ["N", "4a", 0.3133, 0.4387, 0.5326], ["N", "4a", 0.4952, 0.3877, 0.3211], ["H", "4a", 0.0434, 0.175, 0.6494], ["H", "4a", 0.0869, -0.0038, 0.7212], ["H", "4a", 0.0749, 0.3291, 0.9806], ["H", "4a", 0.152, 0.3282, 0.7558], ["H", "4a", 0.2415, 0.1629, 0.758], ["H", "4a", 0.2563, 0.2657, 0.9528], ["H", "4a", 0.2925, 0.0668, 0.4007], ["H", "4a", 0.3356, 0.0247, 0.073], ["H", "4a", 0.3653, 0.0465, 0.8593], ["H", "4a", 0.3569, 0.3898, 0.2881], ["H", "4a", 0.4199, 0.2015, 0.282], ["H", "4a", 0.4668, 0.4698, 0.8518], ["S", "4a", 0.0839, 0.4445, 0.1585], ["S", "4a", 0.0893, 0.2507, 0.4172]], "relaxed_in": "r²SCAN+rVV10", "starting_structure": "a measured one from the Crystallography Open Database"}, "values": {"magnetic_order": "ferromagnetic", "kind_of_order_is_decided_in_this_method": false, "net_moment_μB_per_formula_unit": 1.0, "magnetisation_T": 0.042, "site_moments_μB": {"Cu": 0.65, "N1": 0.03, "N2": 0.04, "N4": 0.05}}, "ground_state": {"method": "r²SCAN+rVV10", "program": "dft", "energy_above_hull_meV_per_atom": 201}, "notes_on_the_results": {"notes": ["The lowest orders that were compared lie within 1 meV per magnetic atom of each other, so in this method the crystal would order only below about 10 K, if at all, unless other pairs of spins couple more strongly.", "Its volume ends 5% smaller than in the measured structure from which it began. The calculation leaves out thermal and zero-point expansion.", "The magnetic order is undecided, since the lowest states are too close to rank with confidence. One of them has opposed spins and no net moment, and the values are for another."]}}